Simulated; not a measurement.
{"formula": "Na3MoF6", "space_group": "P2_1/c", "property": "magnetic ground state among collinear orders", "method": {"name": "r²SCAN+U (U = 2.7 eV on Mo)", "program": "dft", "known_error": "On oxides and halides with a U in our tests, it told rightly whether a magnet has a net moment or is an antiferromagnet in 158 of 184, missed measured ordered moments by 0.3 μB on average, and gave an order to 10 of 11 that really have none. Its competing phases and elements may have used any of our builds. Put on one zero, their energies agreed within 0.13 meV per atom in nine of ten, but about one magnetic run in fifty ended in another state."}, "notes": ["The moments are spins alone, and a site's is that within a sphere whose radius is about 0.4 of its atom's shortest bond. That holds only a third to three quarters of a 4d or 5d ion's spin.", "A label such as F1 counts that element's sites, in the structure's order.", "The gap in r²SCAN+U may be too narrow, but a U on Mo or W can also open a gap in a crystal that is really a metal."], "caution": "Some of these results are doubtful; see the notes after them.", "values": {"magnetic_order": "ferromagnetic", "kind_of_order_is_decided_in_this_method": false, "net_moment_μB_per_formula_unit": 3.0, "magnetisation_T": 0.27, "site_moments_μB": {"Mo": 1.74, "F1": 0.03, "F2": 0.03, "F3": 0.03}, "list_of_orders": [{"order": "parallel spins", "energy_meV_per_magnetic_atom": 0}, {"order": "spins opposed in none of the Mo–Mo pairs at 5.58 Å, half at 5.66 Å and none at 5.82 Å", "energy_meV_per_magnetic_atom": 0.1}, {"order": "spins opposed in all of the Mo–Mo pairs at 5.58 Å, all at 5.66 Å and none at 5.82 Å", "energy_meV_per_magnetic_atom": 0.1}, {"order": "spins opposed in none of the Mo–Mo pairs at 5.58 Å, half at 5.66 Å and all at 5.82 Å", "energy_meV_per_magnetic_atom": 0.1}]}, "structure": {"cell": {"a": 5.575, "b": 5.822, "c": 9.706, "beta": 123.6}, "sites": [["Na", "2a", 0, 0, 0], ["Na", "4e", 0.2198, 0.061, 0.7396], ["Mo", "2d", 0.5, 0, 0.5], ["F", "4e", 0.1386, 0.1807, 0.4422], ["F", "4e", 0.2421, 0.7101, 0.4181], ["F", "4e", 0.3978, 0.0721, 0.2645]], "relaxed_in": "r²SCAN+U (U = 2.7 eV on Mo)", "starting_structure": "a calculated one from the Alexandria database"}, "ground_state": {"method": "r²SCAN+U", "program": "dft", "energy_above_hull_meV_per_atom": 0}, "notes_on_the_results": {"notes": ["By their coarse meshes of k-points, the list's energies can be several meV off.", "The lowest orders that were compared lie within 1 meV per magnetic atom of each other, so in this method the crystal would order only below about 10 K, if at all, unless other pairs of spins couple more strongly.", "Learned potentials relaxed some other structures of this formula and put them higher, and DFT didn't calculate them, so one may still be lower.", "The magnetic order is undecided, since the lowest states are too close to rank with confidence. One of them has opposed spins and no net moment, and the values are for another.", "This is the lowest state found from nine collinear starts. The list's distances and energies, per Mo, are from rougher runs with fewer k-points, on the structure relaxed from parallel spins. An order that turns over less often, as with two layers up and two down, or unevenly, as with one spin in four, lies closer to parallel spins, at +0.1 meV per Mo with the full k-points, but isn't counted as the best other state. The gap depends on the order: in r²SCAN+U and on the same k-points, another state, with opposed spins and no net moment, has a gap that is 0.15 eV wider. The list leaves out further states, from +0.1 up."]}}